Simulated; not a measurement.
{"formula": "Y3GeS2", "space_group": "Immm", "property": "relaxed structure and formation energy", "method": {"name": "r²SCAN", "program": "dft", "known_error": "On compounds other than oxides and halides in our tests, it missed measured formation enthalpies by 0.06 eV per atom and volumes by 1.6% on average. Its competing phases and elements may have used one too. Put on one zero, their energies agreed within 0.13 meV per atom in nine of ten, but about one magnetic run in fifty ended in another state."}, "notes": ["A learned potential took the relaxation's first steps, and DFT finished it. No distortion of lower symmetry was looked for, except any that an order of spins or orbitals brings, so the crystal may be unstable against one.", "The hull is built from a list of measured and predicted phases of these elements, in the same method. Most of those were relaxed by a learned potential and then loosely by DFT, which in a few left the potential's cell as it was.", "In our tests the cohesive energies of 22 transition metals missed by 0.4 eV per atom on average, and a compound carries its elements' errors in proportion.", "The states at the Fermi level are averaged over about 0.1 eV.", "A label such as Y1 counts that element's sites, in the structure's order.", "The formation energy is relative to hcp Y (ferromagnetic in r²SCAN, unlike the real metal; the moments lower that metal by about 40 meV per Y atom), diamond Ge and orthorhombic S₈."], "values": {"formation_energy_eV_per_atom": -1.944, "energy_above_hull_meV_per_atom": 0, "cohesive_energy_eV_per_atom": 5.64, "band_gap_eV": 0.0, "states_at_fermi_level_per_eV_per_atom": 0.26, "unenhanced_sommerfeld_coefficient_mJ_per_K2_per_mol_of_atoms": 0.61, "density_g_per_cm3": 4.91, "volume_Å3_per_atom": 22.74, "magnetic_order": "none", "dimensions_of_bonding": 3, "is_polar": false, "nearest_neighbours_Å": {"Y–Ge": 2.82, "Y–S": 2.83}, "neighbours": {"Y1": "2 Ge at 2.83 Å and 4 S at 2.84 Å", "Y2": "2 Ge at 2.82 Å and 4 S (2 at 2.83 and 2 at 2.84 Å)", "Ge": "6 Y (4 at 2.82 and 2 at 2.83 Å) [octahedron]", "S": "6 Y (2 at 2.83 and 4 at 2.84 Å) [SY₆ octahedron]"}, "shortest_distances_of_other_pairs_Å": {"Y–Y": 3.97}, "lowest_mixture_of_other_formulas": [{"formula": "Y4GeS3", "space_group": "I4/mmm", "share_of_atoms": 0.667, "formation_energy_eV_per_atom": -2.038, "structure_is_by_analogy": true}, {"formula": "Y2GeS", "space_group": "I4_1/amd", "share_of_atoms": 0.333, "formation_energy_eV_per_atom": -1.729, "structure_is_from": "Alexandria"}], "energy_above_that_mixture_meV_per_atom": -9}, "structure": {"cell": {"a": 4.019, "b": 5.655, "c": 12.005}, "sites": [["Y", "2a", 0, 0, 0], ["Y", "4i", 0, 0, 0.3346], ["Ge", "2d", 0.5, 0, 0.5], ["S", "4j", 0.5, 0, 0.167]], "relaxed_in": "r²SCAN", "before_relaxation": {"source": "a calculated one from the Alexandria database", "space_group": "Immm", "cell": {"a": 4.028, "b": 5.67, "c": 11.997}, "sites": [["Y", "2a", 0, 0, 0], ["Y", "4i", 0, 0, 0.3333], ["Ge", "2d", 0.5, 0, 0.5], ["S", "4j", 0.5, 0, 0.1666]]}}, "notes_on_the_results": {"notes": ["Through its 4 S, Y1 shares edges with 4 Y, and corners with 12 Y (Y–S–Y 90 to 180°). Through its 4 S, Y2 shares edges with 5 Y, and corners with 10 Y (Y–S–Y 90 to 180°). That count leaves out Ge.", "Learned potentials relaxed some other structures of this formula and put them higher, and DFT didn't calculate them. The nearest is in space group P-3m1, and is estimated to lie about 60 meV per atom higher.", "The relaxed crystal is itself among the listed phases, one built by analogy with a form of Ce₃GeS₂.", "No lower state came from starting with parallel spins."]}, "run_times": {"relaxation_and_ground_state": ["The learned potential PET-MAD, first guess at the structure, which DFT may not use (6 atoms): 8 s on 4 vCPUs (AMD EPYC).", "r²SCAN single point, 5 runs (6 atoms): from 6 s (240 k-points, light settings) to 16 s (576 k-points) on 4 vCPUs (AMD EPYC), summing to 55 s.", "r²SCAN relaxation (6 atoms, 320 k-points, 5 steps): 8 s on 16 vCPUs (AMD EPYC).", "r²SCAN single point with band energies (6 atoms, 320 k-points, bands at 249 k-points): 8 s on 16 vCPUs (AMD EPYC).", "Together these used 8.5 vCPU-minutes."]}}